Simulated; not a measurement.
{"formula": "La5Co2Sb", "space_group": "I4/mcm", "property": "electric field gradients and quadrupole couplings", "method": {"name": "r²SCAN", "program": "dft", "known_error": "In our tests on 74 crystals, none a known magnet or with a U, 83 quadrupole couplings lay typically 10% from the measured ones, but small ones can be far off, and in four salts with nearly degenerate d orbitals Fe's Mössbauer splittings were mostly 1.6 to 3 times too large."}, "notes": ["The gradients are for atoms at rest. Vzz is the tensor's principal value of largest size. A coupling is the size of eQVzz/h, for the isotope's tabulated quadrupole moment Q (Stone, IAEA, INDC(NDS)-0833, 2021). A site's number counts its element's sites in the structure's order.", "Spin–orbit coupling is left out, which can move the gradients at and beside Sb. In our tests it moved some heavy elements' by next to nothing, and Bi's in Bi₂Se₃ by over half.", "The remaining notes are on the crystal's structure and ground state.", "r²SCAN puts the magnetic metals Cr, Fe and Co too low in energy beside many of their compounds, so one that has been made can seem unstable, most of all where that element is among its competing phases.", "r²SCAN can give a metal moments that are too large, or that the real one lacks, and can choose the wrong order."], "caution": "Some of these results are doubtful; see the notes after them.", "values": {"sites": {"La1": {"Vzz_1e21_V_per_m2": -2.34, "asymmetry": 0.52, "isotope": "139La", "quadrupole_coupling_size_MHz": 11.6, "highest_NQR_line_MHz": 2.42}, "La2": {"Vzz_1e21_V_per_m2": 7.81, "asymmetry": 0.18, "isotope": "139La", "quadrupole_coupling_size_MHz": 38.9, "highest_NQR_line_MHz": 8.31}, "Co": {"Vzz_1e21_V_per_m2": 3.66, "asymmetry": 0.5, "isotope": "59Co", "quadrupole_coupling_size_MHz": 37.2, "highest_NQR_line_MHz": 7.76}, "Sb": {"Vzz_1e21_V_per_m2": -0.99, "asymmetry": 0.93, "Vzz_axis": "along c (towards a neighbouring La)", "isotope": "121Sb", "quadrupole_coupling_size_MHz": 13.0, "highest_NQR_line_MHz": 3.47}}}, "structure": {"cell": {"a": 8.123, "c": 13.862}, "sites": [["La", "4c", 0, 0, 0], ["La", "16l", 0.1591, 0.6591, 0.1318], ["Co", "8h", 0.3568, 0.8568, 0], ["Sb", "4a", 0, 0, 0.25]], "relaxed_in": "r²SCAN", "starting_structure": "a calculated one, made by putting other elements into a structure from the Materials Project or the Crystallography Open Database and relaxing it with the learned potential PET-OMat"}, "ground_state": {"method": "r²SCAN", "program": "dft", "energy_above_hull_meV_per_atom": 78, "magnetic_order": "antiferromagnetic"}, "notes_on_the_results": {"notes": ["By Löwdin's projections, Sb's p orbital along the axis of Vzz holds 1.27 electrons, and the two across it 1.29 each on average. These counts move charge from anions to cations, so they compare only between sites with like neighbours, and to about 0.03 electron. In our tests an imbalance of under 0.2 electron followed the gradient poorly.", "At La1, La2 and Co, a coarser mesh of k-points may change the gradient by up to a quarter, or by 0.04 × 10²¹ V/m² where it is small.", "The gradients are those of the magnetic state, whose order, uneven filling of the orbitals or slight distortion can give a site a gradient or an asymmetry that the structure's symmetry forbids. Where it makes a site's atoms differ, the largest is given. Vzz runs from +6.39 to +7.81 at La2 and from +1.23 to +3.66 at Co. An NQR line leaves out the hyperfine field of that order, which would split it.", "Where the asymmetry is near 1, Vzz's sign and axis say little.", "The remaining notes are on the crystal's structure and ground state.", "In its magnetic order, a distortion strains the crystal by up to 0.2% and shifts atoms by up to 0.04 Å, which is averaged out in the structure that is given."]}, "run_times": {"this_property": ["r²SCAN single point with electric field gradients, 2 runs (32 atoms, spin-polarised): 1.8 min (60 k-points) and 3.6 min (128 k-points) on 16 vCPUs (AMD EPYC).", "r²SCAN single point (32 atoms, 108 k-points, spin-polarised): 3.8 min on 16 vCPUs (AMD EPYC).", "Together these used 2.4 vCPU-hours."]}}